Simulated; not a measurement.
{"formula": "Ba(O2)2", "space_group": "C2", "property": "Bader charges", "method": {"name": "r²SCAN, with Bader's analysis of the density", "program": "our DFT code", "known_error": "In our tests on over 100 crystals, our DFT code's and VASP's mean charges of an element differed by 0.01 e in the median, and by about 0.3 e at most, in perchlorates, where our DFT code's match a calculation with all the electrons."}, "notes": ["A Bader charge is not an oxidation state: in a salt it's usually smaller, and in an alloy it also counts how the atoms share the space.", "Our own script averages the atoms' charges, and gives any maximum of the density on a bond between two like atoms of a non-metal or metalloid to those atoms.", "The remaining notes are on the crystal's structure and ground state.", "Where the moments lie on non-metals, the gap in r²SCAN can be far narrower than a hybrid functional's.", "r²SCAN can choose the wrong magnetic order, or give one to a crystal that really has none."], "structure": {"cell": {"a": 8.294, "b": 4.441, "c": 4.421, "beta": 108.78}, "sites": [["Ba", "2a", 0, 0, 0], ["O", "4c", 0.1447, 0.4906, 0.7877], ["O", "4c", 0.1879, 0.2605, 0.6395]], "relaxed_in": "r²SCAN", "starting_structure": "a calculated one from the Alexandria database"}, "values": {"mean_charges_e": {"Ba": 1.66, "O": -0.42}, "mean_basin_volumes_Å3": {"Ba": 23.9, "O": 13.3}}, "ground_state": {"method": "r²SCAN", "program": "our DFT code", "energy_above_hull_meV_per_atom": 86, "magnetic_order": "antiferromagnetic"}, "run_times": {"this_property": ["Our DFT code, r²SCAN single point with Bader charges (10 atoms, 576 k-points, spin-polarised): 27 s on 16 vCPUs (AMD EPYC)."]}}